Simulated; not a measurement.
{"formula": "Cs2CeGdS4", "space_group": "P-3m1", "property": "magnetic ground state among collinear orders", "method": {"name": "r²SCAN+rVV10", "program": "dft", "known_error": "On compounds of Ce, Yb and the actinides in our tests, it told rightly whether a magnet has a net moment or is an antiferromagnet in 29 of 41, and gave moments to 30 of 43 that have no magnetic order."}, "notes": ["The moments are spins alone, and a site's is that within a sphere whose radius is about 0.4 of its atom's shortest bond.", "r²SCAN leaves the 4f electron of trivalent Ce at the Fermi level, which can make an insulator a metal. A partly filled 4f shell has several states in r²SCAN, and a calculation can end in one that is up to 0.1 eV per atom above the lowest.", "Beside the open 4f shell of trivalent Ce, Eu or Yb, the gap in r²SCAN+rVV10 usually opens at the 4f levels, and was 4 to 8 times too narrow in our tests on five oxides.", "The nearest spins form triangles, whose three spins can't all be opposed. So a non-collinear order, which this search leaves out, may be lower.", "The moment on Ce is the spin alone, without the orbital moment, which opposes the spin and is usually larger."], "caution": "Some of these results are doubtful; see the notes after them.", "values": {"magnetic_order": "antiferromagnetic", "kind_of_order_is_decided_in_this_method": false, "net_moment_μB_per_formula_unit": 0.0, "site_moments_μB": {"Ce": [0.99, -0.99], "Gd": [6.97, -6.97]}, "list_of_orders": [{"order": "the ground state's order (spins opposed in 2/3 of the Ce–Ce pairs at 4.18 Å, 1/3 at 7.24 Å and none of the Ce–Gd pairs at 8.02 Å)", "energy_meV_per_magnetic_atom": -0.9}, {"order": "spins opposed in 2/3 of the Ce–Ce pairs at 4.18 Å, 2/3 at 7.24 Å and all of the Ce–Gd pairs at 8.02 Å", "energy_meV_per_magnetic_atom": -0.8}, {"order": "spins opposed in 2/3 of the Ce–Ce pairs at 4.18 Å, 2/3 at 7.24 Å and none of the Ce–Gd pairs at 8.02 Å", "energy_meV_per_magnetic_atom": -0.8}, {"order": "parallel spins", "energy_meV_per_magnetic_atom": 0}, {"order": "Ce opposed to Gd (spins opposed in none of the Ce–Ce pairs at 4.18 Å, none at 7.24 Å and all of the Ce–Gd pairs at 8.02 Å)", "energy_meV_per_magnetic_atom": 0.0}]}, "structure": {"cell": {"a": 4.177, "c": 16.039}, "sites": [["Cs", "2d", "1/3", "2/3", 0.2529], ["Ce", "1a", 0, 0, 0], ["Gd", "1b", 0, 0, 0.5], ["S", "2d", "1/3", "2/3", 0.5905], ["S", "2d", "1/3", "2/3", 0.9038]], "relaxed_in": "r²SCAN+rVV10", "starting_structure": "a calculated one from the Open Quantum Materials Database"}, "ground_state": {"method": "r²SCAN+rVV10", "program": "dft", "energy_above_hull_meV_per_atom": 5}, "notes_on_the_results": {"notes": ["By their coarse meshes of k-points, the list's energies can be several meV off.", "The lowest orders that were compared lie within 1 meV per magnetic atom of each other, so in this method the crystal would order only below about 10 K, if at all, unless other pairs of spins couple more strongly.", "The magnetic order is undecided, since the lowest states are too close to rank with confidence. One of them has a net moment of 8.0 μB per formula unit, and the values are for another. Spins are opposed in 2/3 of the Ce–Ce pairs at 4.18 Å and in 2/3 of the Gd–Gd pairs at 4.18 Å. The spins form (110) layers 2.1 Å apart, two up and two down.", "This is the lowest state found from eight collinear starts. The list's distances and energies, per Ce or Gd atom, are from rougher runs with fewer k-points, on the structure relaxed from parallel spins. With the full k-points, and relaxed only where that promised a gain, this state lies 0.9 meV per Ce or Gd atom below parallel spins. Relaxing this order promised next to no gain, so its structure is the one to which the parallel start relaxed. The gap depends on the order: in r²SCAN+rVV10 and on the same k-points, another state, with a net moment of 8.0 μB per formula unit, has a gap that is 0.14 eV narrower. The list leaves out further states, from −0.8 up."]}}